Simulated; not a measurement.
{"formula": "MnPd2Au5", "space_group": "Pbam", "property": "plasma frequency and Fermi velocity", "method": {"name": "r²SCAN", "program": "The DFT code and BoltzTraP2 26.3.1", "known_error": "In our tests on 28 metals, its plasma frequencies missed the measured ones by 13% in the median and were mostly too high, most of all in the magnets Fe and FeSn, at 1.7 and 2.6 times the measured."}, "notes": ["BoltzTraP2 interpolated the bands from 4496 irreducible k-points. The sums over the Fermi surface are at 300 K, without spin–orbit coupling. The plasma frequency is Drude's, unscreened. All electrons are taken to have one mean free path λ, which isn't calculated. Correlations that make electrons heavier are left out.", "These are the figures of the magnetic order that is given, and can change much with that order.", "The remaining notes are on the crystal's structure and ground state.", "r²SCAN can give a metal moments that are too large, or that the real one lacks, and can choose the wrong order."], "values": {"plasma_frequency_eV": 5.06, "rms_fermi_velocity_1e5_m_per_s": 7.84, "resistivity_times_mean_free_path_1e-16_ohm_m2": 16.3, "lowest_plasma_frequency_eV": 4.79, "highest_plasma_frequency_eV": 5.22, "resistivity_times_mean_free_path_along_best_axis_1e-16_ohm_m2": 14.9, "resistivity_times_mean_free_path_along_worst_axis_1e-16_ohm_m2": 18.9}, "structure": {"cell": {"a": 5.734, "b": 11.454, "c": 4.033}, "sites": [["Mn", "2a", 0, 0, 0], ["Pd", "4h", 0.2488, 0.1221, 0.5], ["Au", "2c", 0, 0.5, 0], ["Au", "4g", 0.0034, 0.2451, 0], ["Au", "4h", 0.2463, 0.8772, 0.5]], "relaxed_in": "r²SCAN", "starting_structure": "a calculated one from the Open Quantum Materials Database"}, "ground_state": {"method": "r²SCAN", "program": "dft", "energy_above_hull_meV_per_atom": 0, "magnetic_order": "antiferromagnetic"}, "notes_on_the_results": {"notes": ["The plasma frequency is 5.22 eV along a, 5.17 along c and 4.79 along b, with a root mean square of 5.06. On their own k-mesh, these sums have 0.26 states per eV and atom at the Fermi level.", "The resistivity times λ is 14.9 × 10⁻¹⁶ Ω m² along c, 15.6 along a and 18.9 along b, with a harmonic mean of 16.3."]}, "run_times": {"this_property": ["r²SCAN single point with band energies, 27 runs (16 atoms, 324 k-points, spin-polarised): from 42 s (bands at 86 k-points) to 3.8 min (bands at 320 k-points) on 16 vCPUs, summing to 43 min.", "BoltzTraP2, band interpolation and Boltzmann transport, 4 runs (16 atoms, 12 bands): from 11 s (230 irreducible k-points) to 21 s (1,560 irreducible k-points) on 4 vCPUs (AMD EPYC), summing to 61 s.", "BoltzTraP2, band interpolation and Boltzmann transport (16 atoms, 12 bands, 4,496 irreducible k-points): 93 s on 32 vCPUs (AMD EPYC).", "Together these used 12 vCPU-hours."]}}